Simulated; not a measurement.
{"formula": "Cs3NaPt2(CN)8·3H2O", "space_group": "C2/c", "property": "surface energy and band edges", "of": {"face": "(0 1 0)", "termination": "Pt2C8N6, with 2 N at 0.20 Å beneath it as cut"}, "method": {"name": "r²SCAN+rVV10 on a slab, with HSE06 for the band edges that are marked so", "program": "dft", "known_error": "In our tests on ten faces, ionisation energies were on average 0.4 eV off in HSE06 and 0.8 in r²SCAN, and up to 1.1 and 1.7 too low (MgO), and seven faces' affinities 0.3 and 0.4 eV off on average, and up to 0.9 and 1.2; the surface energy is untested."}, "notes": ["The cut parts a slightly buckled plane of atoms, and a face that ends in the whole plane can have very different values.", "The cut breaks 8.6 Cs–N (3.18 to 3.79 Å), 2.2 Cs–O (2.98 to 3.32 Å) and 1.4 Na–N (2.50 Å) bonds per nm², besides 1.4 Cs–C (3.65 Å) and 1.4 Cs–O (3.69 Å) contacts, for the two new faces together.", "The slab is bare and stoichiometric. A learned potential (PET-OMat) chose its cut and starting positions, from which r²SCAN+rVV10 relaxed it, with its middle held. A reconstruction may have been missed.", "The remaining notes are on the crystal's structure and ground state.", "In our tests on compounds of Rh, Ir, Pd, Pt or Au with oxygen or a halogen, the gap in r²SCAN+rVV10 was typically 30 to 50% narrower than HSE06's, which may itself be too wide.", "With spin–orbit coupling a gap in r²SCAN+rVV10 is usually too narrow, so it needn't be nearer the real one than the gap without."], "caution": "Some of these results are doubtful; see the notes after them.", "values": {"surface_energy_J_per_m2": 0.26, "ionisation_energy_eV": 6.41, "electron_affinity_eV": 4.08, "ionisation_energy_hse06_eV": 6.95, "electron_affinity_hse06_eV": 3.78, "gap_at_face_eV": 2.33, "tensile_surface_stress_averaged_over_directions_N_per_m": 0.1, "outer_atoms_move_out_from_slab_middle_A": {"C": {"least": -0.09, "greatest": 0.01}, "Pt": -0.07, "N": {"least": -0.14, "greatest": 0.07}}}, "structure": {"cell": {"a": 17.391, "b": 6.99, "c": 18.188, "beta": 118.66}, "sites": [["Cs", "4e", 0, 0.6728, 0.25], ["Cs", "8f", 0.1118, 0.2657, 0.4826], ["Na", "4c", 0.25, 0.25, 0], ["Pt", "8f", 0.2348, 0.0181, 0.7427], ["C", "8f", 0.1096, 0.0297, 0.6574], ["C", "8f", 0.1414, 0.4786, 0.1696], ["C", "8f", 0.1973, 0.0171, 0.8295], ["C", "8f", 0.2264, 0.4858, 0.3431], ["O", "4e", 0, 0.2459, 0.25], ["O", "8f", 0.1157, 0.261, 0.9983], ["N", "8f", 0.0354, 0.0484, 0.6107], ["N", "8f", 0.069, 0.4729, 0.1164], ["N", "8f", 0.1734, 0.017, 0.8794], ["N", "8f", 0.2019, 0.4913, 0.3924], ["H", "8f", 0.0504, 0.1628, 0.2697], ["H", "8f", 0.0634, 0.191, 0.959], ["H", "8f", 0.103, 0.3016, 0.0423]], "relaxed_in": "r²SCAN+rVV10", "starting_structure": "a measured one from the Crystallography Open Database", "slab": {"atoms": 310, "thickness_A": 17.5, "surface_cell": {"a": 17.39, "b": 18.19, "gamma": 118.7}}}, "ground_state": {"method": "r²SCAN+rVV10", "program": "dft", "energy_above_hull_meV_per_atom": 98, "magnetic_order": "none"}, "notes_on_the_results": {"notes": ["Relaxing moves H atoms by up to 1.1 Å, so the values are of a face that has rearranged, and may no longer end as it was cut.", "The values leave out spin–orbit coupling, which takes the crystal's gap from 2.33 to 2.17 eV, and can move both band edges.", "Another cut of this face gives 0.24 J/m².", "The remaining notes are on the crystal's structure and ground state.", "Its volume ends 5% smaller than in the measured structure from which it began.", "The ground state's band edges weren't searched for again with spin–orbit coupling, so its gap with that may be too wide."]}, "run_times": {"this_property": ["The learned potential PET-OMat, first guess at the structure, which DFT may not use (62 atoms): 21 s on 4 vCPUs (AMD EPYC).", "The learned potential PET-OMat, screening and relaxations of candidate slabs, 6 runs: from 10 s (at most 128 atoms) to 29 min (at most 128 atoms, 10 faces) on 16 vCPUs, summing to 69 min.", "r²SCAN+rVV10 single point, 22 runs: from 13 s (62 atoms, 24 k-points) to 4.2 min (310 atoms, 4 k-points, cell with vacuum) on 16 vCPUs, summing to 39 min.", "r²SCAN+rVV10 relaxation in a fixed cell, 10 runs (cell with vacuum): from 49 s (124 atoms, 3 k-points, 9 steps) to 2.5 min (186 atoms, 2 k-points, 7 steps) on 16 vCPUs, summing to 15 min.", "r²SCAN+rVV10 single point with band energies, 5 runs: from 8 s (62 atoms, 15 k-points, bands at 1 k-point) to 12 min (310 atoms, 4 k-points, bands at 10 k-points, cell with vacuum) on 16 vCPUs, summing to 27 min.", "HSE06 single point with band energies (62 atoms, 9 k-points, bands at 1 k-point): 28 s on 32 vCPUs (Intel Xeon).", "HSE06 single point, 4 runs (cell with vacuum): from 2.1 min (124 atoms, 2 k-points) to 2.4 min (186 atoms, 1 k-point) on 16 vCPUs (AMD EPYC), summing to 9.1 min.", "Together these used 43 vCPU-hours.", "These runs were for 8 cuts of its faces together."]}}